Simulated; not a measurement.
{"formula": "CoFe(PO4)F", "space_group": "Cc", "property": "refractive index and optical absorption", "method": {"name": "r²SCAN+U by independent particles, moved to HSE06's gap, without excitons, local fields, phonons or spin–orbit coupling", "program": "dft", "known_error": "We have no test on magnets, and in our tests on 54 other crystals with direct gaps over 1.2 eV, it missed the refractive index measured below the gap by 3% on average."}, "notes": ["In a magnet one shift for all transitions is crude, and those within an ion's own shell, which colour many such crystals, are missing.", "The onsets share the error of HSE06's gap. In our tests on 44 magnetic insulators of 3d metals, HSE06 missed the measured gap, mostly an edge of absorption, by 0.7 eV on average, and was usually too wide.", "Coordinates of k are in the reciprocal axes of the conventional cell.", "The remaining notes are on the crystal's structure and ground state.", "In our tests on oxides, the gap in r²SCAN with a U missed measured ones by 0.5 eV on average, and was about as often too wide as too narrow.", "r²SCAN+U can choose the wrong magnetic order, or give one to a crystal that really has none."], "values": {"refractive_index_at_long_wavelengths": 1.71, "electronic_permittivity": 2.93, "refractive_index_at_589_nm": 1.73, "refractive_index_at_589_nm_by_polarisation": {"at 11° from a": 1.72, "along b": 1.73, "at 18° from c": 1.74}, "birefringence_at_long_wavelengths": 0.015, "birefringence_at_589_nm": 0.016, "abbe_number": 51, "onset_of_direct_absorption_at_1_per_μm_eV": 4.17, "onset_above_band_gap_eV": 0.6, "onset_of_direct_absorption_at_10_per_μm_eV": 6.51, "direct_absorption_at_589_nm_per_μm": 0, "efficiency_of_an_ideal_solar_cell_0.5_μm_thick_by_direct_absorption_percent": 0.2}, "structure": {"cell": {"a": 13.023, "b": 6.443, "c": 9.833, "beta": 118.68}, "sites": [["Co", "4a", 0, 0.0957, 0], ["Co", "4a", 0.0961, 0.2654, 0.3512], ["Fe", "4a", 0.2131, 0.2796, 0.8613], ["Fe", "4a", 0.3157, 0.1071, 0.2171], ["P", "4a", 0.3281, 0.3999, 0.6644], ["P", "4a", 0.4805, 0.087, 0.0517], ["O", "4a", 0.0202, 0.2222, 0.494], ["O", "4a", 0.0734, 0.4676, 0.7174], ["O", "4a", 0.2319, 0.4563, 0.4997], ["O", "4a", 0.2841, 0.2135, 0.721], ["O", "4a", 0.3497, 0.4215, 0.2792], ["O", "4a", 0.364, 0.1357, 0.0508], ["O", "4a", 0.4414, 0.3451, 0.6609], ["O", "4a", 0.464, 0.0937, 0.4407], ["F", "4a", 0.1291, 0.0799, 0.933], ["F", "4a", 0.1618, 0.1259, 0.2208]], "relaxed_in": "r²SCAN+U (U = 2.3 eV on Co and 2.5 eV on Fe)", "starting_structure": "a calculated one from the Materials Project"}, "ground_state": {"method": "r²SCAN+U", "program": "dft", "energy_above_hull_meV_per_atom": 2, "magnetic_order": "antiferromagnetic"}, "notes_on_the_results": {"notes": ["Every transition is moved up by 0.89 eV, which makes the least direct gap 3.58 eV, as in HSE06. That is also its band gap, to within 0.02 eV.", "The transition across r²SCAN+U's least direct gap, at the zone-boundary point k = (0.5, 0.5, 0), is forbidden or nearly so: its Kane energy 2|p|²/m is under 0.01 eV. No transition at that point up to 3.0 eV higher has a mean Kane energy of 1 eV.", "Direct absorption that is under 1 per μm, but can still matter in a thick piece, begins at the least direct gap of 3.58 eV.", "Some polarisation reaches 1 per μm at 4.12 eV, and at 4.44 eV all of them do, a spread of 0.32 eV. The first polarisation lies nearly perpendicular to the ab plane and the last at 9° from a, 73° apart. In between, the strongest absorption falls back to 0.03 per μm, at 4.29 eV."]}, "run_times": {"this_property": ["HSE06 single point with band energies (32 atoms, 30 k-points, bands at 6 k-points, spin-polarised): 4.2 min on 16 vCPUs (AMD EPYC).", "r²SCAN+U single point with independent-particle optics (32 atoms, 120 k-points, 60-point k-mesh for the optics, 262 bands, k·p interpolation between the k-points, spin-polarised): 5.0 min on 16 vCPUs (AMD EPYC).", "r²SCAN+U single point with independent-particle optics (32 atoms, 120 k-points, 1 k-point for the optics, 87 empty bands, spin-polarised): 8.4 min on 16 vCPUs (AMD EPYC).", "Together these used 4.7 vCPU-hours."]}}